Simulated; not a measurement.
{"formula": "Sb2Te3", "space_group": "R-3m", "property": "point defect", "of": {"defect": "Te vacancy", "site": ["Te", "6c", 0, 0, 0.2148]}, "method": {"name": "HSE06 supercell at one k-point, with the atoms relaxed from where r²SCAN+rVV10 left them after a search in PBEsol, and corrected for its size, with r²SCAN+rVV10's changes of energy in a larger supercell of 95 atoms", "program": "VASP 6.6.1, with our DFT code for the band gap and the permittivities, and pydefect 0.10.1 for the correction", "known_error": "Seven anion vacancies' levels were 0.5 eV from measured ones on average; those tests had no larger supercell and no relaxation in the hybrid."}, "notes": ["An element's sites are numbered in the order in which the structure lists them.", "The remaining notes are on the crystal's structure and ground state.", "The ground state's two gaps alone don't show whether spin–orbit coupling has inverted the bands.", "Without spin–orbit coupling, a narrow gap in r²SCAN+rVV10 of a compound of Sb, Te, Hg or Tl can be too wide as well as too narrow.", "With spin–orbit coupling a gap in r²SCAN+rVV10 is usually too narrow, unless the bands are inverted, so it needn't be nearer the real one than the gap without."], "caution": "Some of these results are doubtful; see the notes after them.", "structure": {"cell": {"a": 4.284, "c": 30.999}, "sites": [["Sb", "6c", 0, 0, 0.3971], ["Te", "3a", 0, 0, 0], ["Te", "6c", 0, 0, 0.2148]], "relaxed_in": "r²SCAN+rVV10", "starting_structure": "a measured one from the Crystallography Open Database"}, "values": {"host_band_gap_eV": 0.45, "stable_charges": null, "transition_levels": [{"charges": "+2/0", "above_valence_band_eV": null, "below_conduction_band_eV": null}]}, "ground_state": {"method": "r²SCAN+rVV10", "program": "our DFT code", "energy_above_hull_meV_per_atom": 0, "magnetic_order": "none"}, "notes_on_the_results": {"notes": ["Charges from +2 to 0 were calculated, in a supercell of 50 atoms whose images lie 11.3 Å apart. There, at one mean-value k-point, away from Γ, VASP relaxed 14 defect structures with PBEsol, and then, with r²SCAN+rVV10, the best at each charge that the defect held. A relaxation stops, often at its first step in the second functional, once it is predicted to gain under 4 meV more in the first or 8 meV in the second, and that gain is counted. One that runs out of steps may have up to 50 meV left. The size correction (after Kumagai and Oba) uses a static permittivity of 26 to over 200 by axis, from our DFT code's perturbation theory with r²SCAN. That functional gives this crystal a direct gap of only 0.31 eV, so the permittivity is a rough one, from a coarse k-mesh that avoids the points of high symmetry. Each of two sites of Te had its own search through the charges. The numbers here are for the site Te2, on which the defect costs least in r²SCAN+rVV10, to within 0.1 eV, in mid-gap.", "VASP then relaxed the perfect cell and two of the defect's structures in HSE06, on the same lattice but without dispersion forces. The perfect cell's atoms moved by up to 0.06 Å, which gained 0.09 eV, and the defect's structures were given the same moves beforehand. The valence-band top is the perfect cell's highest level, moved by r²SCAN's step from its k-point to the true top. The gap of 0.45 eV is HSE06's by our DFT code on r²SCAN's structure, plus the 0.01 eV by which relaxing widened it at the cell's k-point. These values leave out spin–orbit coupling, which narrows the ground state's gap by 0.20 eV.", "With r²SCAN+rVV10, VASP also relaxed the states that are stable or nearly so in a larger supercell, of 95 atoms whose images lie 14.9 Å apart, and corrected them likewise. That changed their energies by +0.02 eV at +2 and −0.05 eV at 0. HSE06 wasn't run in that cell, and its energies at those charges are given the same changes.", "As the Fermi level rises through the gap, the defect's charge seems to go from +2 to 0. (+2/0) isn't settled: at a charge of +1, not every starting structure settled in the search for a distortion that traps its electron. Whatever that state's energy, the charges +2 and 0 cross 0.30 eV above the valence-band top and 0.15 eV below the conduction-band bottom. The charge of 0 may not be stable at all, since the state at a charge of +1 may lie lower. No negative state was found to be stable in the gap.", "Counting from the valence-band top, the study from r²SCAN+rVV10's energies, in HSE06's gap of 0.44 eV on r²SCAN's structure, has (+2/0) unsettled at 0.10 eV.", "At a charge of +2, its 3 nearest Sb (at first 2.98 Å away) move about 0.25 Å outwards. At a charge of 0, its 3 nearest Sb (at first 2.98 Å away) move by up to 0.3 Å outwards and 0.2 Å inwards.", "The defect's own relaxation in HSE06 gained 0.06 eV at +2 and 0.05 eV at 0.", "No run was made at a negative charge, since the search stops where PBEsol shows no level of the defect's own for more electrons, so such a state isn't ruled out. Not every starting structure settled in the search for a distortion that traps an electron at a charge of +2, so a lower state at a charge of +1 may have been missed.", "The levels on the other site are only for information, and are from r²SCAN+rVV10's energies in the first supercell, counted from HSE06's valence-band top. On Te1 it costs 0.22 eV more in mid-gap, and has (+2/0) unsettled at 0.16 eV. So a lower state on another site may have been missed.", "The study in r²SCAN has these doubts, which the hybrid hasn't tested. With the Fermi level at the conduction-band bottom, Sb on Te's site and a distant vacancy of Sb together cost 2.0 eV less, so there this vacancy may turn into such a pair. A separate search, for the crystal's doping limits, found this defect lower in the first supercell, with a formation energy at the valence-band top of 1.77 eV at a charge of −2, though perhaps on another site. So a stable charge or a level may be missing or wrong here.", "The remaining notes are on the crystal's structure and ground state.", "Learned potentials relaxed some other structures of this formula and put them higher, and DFT didn't calculate them, so one may still be lower."]}, "run_times": {"this_property": ["Our DFT code, r²SCAN single point, 2 runs (5 atoms): 3 s (64 k-points) and 5 s (338 k-points) on 4 vCPUs (AMD EPYC 9R45).", "Our DFT code, r²SCAN single point with band energies (5 atoms, 169 k-points, bands at 88 k-points): 3 s on 16 vCPUs (Intel Xeon).", "Our DFT code, r²SCAN single point with band energies, 4 runs (5 atoms): from 3 s (121 k-points, bands at 4 k-points) to 5 s (169 k-points, bands at 23 k-points) on 4 vCPUs, summing to 16 s.", "Our DFT code, HSE06 single point with band energies (5 atoms, 100 k-points, bands at 8 k-points): 64 s on 16 vCPUs (AMD EPYC).", "Our DFT code, r²SCAN DFPT permittivity and Born charges with their ground state (5 atoms, 50 k-points): 73 s on 4 vCPUs (AMD EPYC).", "Our DFT code, r²SCAN DFPT Γ-point phonons with their ground state (5 atoms, 50 k-points): 2.5 min on 4 vCPUs (AMD EPYC).", "pydefect, finite-size charge corrections, 12 runs: 2 to 4 s each on 4 vCPUs, summing to 30 s.", "Its runs, timed or not, include those on the perfect crystal, and the semilocal search for the defect's structures."]}}